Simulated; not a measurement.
{"formula": "La2TaIr4Si3", "space_group": "P-4m2", "property": "electric field gradients and quadrupole couplings", "method": {"name": "r²SCAN", "program": "dft", "known_error": "These runs use's own PAW data, which differ from the ground state's."}, "notes": ["The gradients are for atoms at rest. Vzz is the tensor's principal value of largest size. A coupling is the size of eQVzz/h, for the isotope's tabulated quadrupole moment Q (Stone, IAEA, INDC(NDS)-0833, 2021). A site's number counts its element's sites in the structure's order.", "Spin–orbit coupling is left out, which can move the gradients at and beside Ta and Ir. In our tests it moved some heavy elements' by next to nothing, and Bi's in Bi₂Se₃ by over half."], "caution": "Some of these results are doubtful; see the notes after them.", "values": {"sites": {"La": {"Vzz_1e21_V_per_m2": 7.7, "asymmetry": 0.29, "isotope": "139La", "quadrupole_coupling_size_MHz": 38.3, "highest_NQR_line_MHz": 8.15}, "Ta": {"Vzz_1e21_V_per_m2": 13.2, "asymmetry": 0.0, "isotope": "181Ta", "quadrupole_coupling_size_MHz": 1010, "highest_NQR_line_MHz": 216}, "Ir1": {"Vzz_1e21_V_per_m2": 10.5, "asymmetry": 0.0, "Vzz_axis": "along c", "isotope": "191Ir", "quadrupole_coupling_size_MHz": 207, "highest_NQR_line_MHz": 103}, "Ir2": {"Vzz_1e21_V_per_m2": 4.44, "asymmetry": 0.0, "Vzz_axis": "along c", "isotope": "191Ir", "quadrupole_coupling_size_MHz": 87.6, "highest_NQR_line_MHz": 43.8}, "Ir3": {"Vzz_1e21_V_per_m2": 37.6, "asymmetry": 0.31, "Vzz_axis": "at right angles to c", "isotope": "191Ir", "quadrupole_coupling_size_MHz": 742, "highest_NQR_line_MHz": 377}, "Si1": {"Vzz_1e21_V_per_m2": -0.64, "asymmetry": 0.0}, "Si2": {"Vzz_1e21_V_per_m2": -1.81, "asymmetry": 0.03}}}, "structure": {"cell": {"a": 4.194, "c": 10.393}, "sites": [["La", "2g", 0, 0.5, 0.2564], ["Ta", "1a", 0, 0, 0], ["Ir", "1c", 0.5, 0.5, 0.5], ["Ir", "1d", 0, 0, 0.5], ["Ir", "2g", 0, 0.5, 0.8614], ["Si", "1b", 0.5, 0.5, 0], ["Si", "2g", 0, 0.5, 0.6222]], "relaxed_in": "r²SCAN", "starting_structure": "a calculated one from the Alexandria database"}, "ground_state": {"method": "r²SCAN", "program": "dft", "energy_above_hull_meV_per_atom": 13, "magnetic_order": "none"}, "notes_on_the_results": {"notes": ["By Löwdin's projections in the DFT code, Ir1's d orbitals hold 8.08 electrons, and dxy + dx²−y² − (dxz + dyz)/2 − dz² is −0.22, with z along the axis of Vzz; Ir2's d orbitals hold 8.07 electrons, and dxy + dx²−y² − (dxz + dyz)/2 − dz² is −0.20, with z along the axis of Vzz; Ir3's d orbitals hold 8.01 electrons, and dxy + dx²−y² − (dxz + dyz)/2 − dz² is +0.05, with z along the axis of Vzz. These counts move charge from anions to cations, so they compare only between sites with like neighbours, and to about 0.03 electron. A positive imbalance makes Vzz more positive, but uneven p orbitals, which aren't counted, often outweigh it.", "The gradient at Ir1, Ir2 and Ir3 is less sure than the known error says.", "At La, Ta, Si1 and Si2, a coarser mesh of k-points may change the gradient by up to a quarter, or by 0.04 × 10²¹ V/m² where it is small."]}, "run_times": {"this_property": ["r²SCAN single point with electric field gradients (10 atoms, 2,250 k-points): 5.2 min on 4 vCPUs (Intel Xeon).", "r²SCAN single point with electric field gradients on a coarser k-mesh as a check (10 atoms, 968 k-points): 46 s on 4 vCPUs (Intel Xeon).", "r²SCAN single point (10 atoms, 486 k-points): 31 s on 4 vCPUs (AMD EPYC).", "Together these used 26 vCPU-minutes."]}}